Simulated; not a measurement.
{"formula": "Tl3AmSe3", "space_group": "P2_1/m", "property": "magnetic ground state among collinear orders", "method": {"name": "r²SCAN+rVV10", "program": "dft", "known_error": "On compounds of Ce, Yb and the actinides in our tests, it told rightly whether a magnet has a net moment or is an antiferromagnet in 29 of 41, and gave moments to 30 of 43 that have no magnetic order."}, "notes": ["The moments are spins alone, and a site's is that within a sphere whose radius is about 0.4 of its atom's shortest bond.", "A label such as Se1 counts that element's sites, in the structure's order.", "The values with spin–orbit coupling rest on a further run, with no atom moved and the spins started along c. All the others leave it out.", "The polarisation is averaged over about 0.1 eV.", "Nearly all the compounds of Am from which the hull is built are copies of like elements' compounds, so a missing competing phase is likelier than usual.", "A partly filled 5f shell has several states in r²SCAN, and a calculation can end in one that is up to 0.1 eV per atom above the lowest, with another gap and another ranking of the magnetic orders. In our tests against measurement, r²SCAN bound trivalent americium too weakly, by about 0.8 eV for each Am atom, and tetravalent by 0.4. So it can make americium divalent where it really isn't.", "The moments on americium are the spins alone, without the orbital moment. In trivalent americium, the usual kind, the orbital moment cancels the spin, so americium may really have no moment.", "r²SCAN+rVV10 can give a metal moments that are too large, or that the real one lacks, and can choose the wrong order."], "caution": "Some of these results are doubtful; see the notes after them.", "values": {"magnetic_order": "ferromagnetic", "kind_of_order_is_decided_in_this_method": false, "net_moment_μB_per_formula_unit": 6.0, "magnetisation_T": 0.31, "site_moments_μB": {"Am": 6.0, "Se1": -0.1, "Se2": -0.06, "Se3": -0.14}, "spin_polarisation_at_fermi_level_percent": 100, "whole_band_gap_of_the_insulating_spin_eV": 1.35, "with_spin_orbit": {"sizes_of_spin_moments_μB": {"Am": 5.78}, "net_spin_moment_μB_per_formula_unit": 5.85}, "without_it_on_the_same_k_points": {"sizes_of_spin_moments_μB": {"Am": 6.0}, "net_spin_moment_μB_per_formula_unit": 6.0}, "list_of_orders": [{"order": "parallel spins", "energy_meV_per_magnetic_atom": 0}, {"order": "spins opposed in none of the Am–Am pairs at 4.27 Å, all at 7.31 Å and none at 9.45 Å", "energy_meV_per_magnetic_atom": 1.8}, {"order": "spins opposed in none of the Am–Am pairs at 4.27 Å, none at 7.31 Å and all at 9.45 Å", "energy_meV_per_magnetic_atom": 2.1}, {"order": "spins opposed in none of the Am–Am pairs at 4.27 Å, all at 7.31 Å and all at 9.45 Å", "energy_meV_per_magnetic_atom": 4.0}]}, "structure": {"cell": {"a": 8.762, "b": 4.276, "c": 12.159, "beta": 98.86}, "sites": [["Tl", "2e", 0.1005, 0.25, 0.3496], ["Tl", "2e", 0.1867, 0.25, 0.8539], ["Tl", "2e", 0.6753, 0.25, 0.887], ["Am", "2e", 0.61, 0.25, 0.3824], ["Se", "2e", 0.1643, 0.25, 0.6028], ["Se", "2e", 0.5705, 0.25, 0.1422], ["Se", "2e", 0.6172, 0.25, 0.6225]], "relaxed_in": "r²SCAN+rVV10", "starting_structure": "a guess, made by putting other elements into another crystal's structure, with its cell estimated from like compounds, by learned potentials and a fit to DFT's volumes"}, "ground_state": {"method": "r²SCAN+rVV10", "program": "dft", "energy_above_hull_meV_per_atom": 18}, "notes_on_the_results": {"notes": ["By their coarse meshes of k-points, the list's energies can be several meV off.", "The magnetic order is undecided, since the lowest states are too close to rank with confidence. One of them has opposed spins and no net moment, and the values are for another.", "This is the lowest state found from 15 collinear starts. The list's distances and energies, per Am, are from rougher runs with fewer k-points, on the structure relaxed from parallel spins. With the two compared states relaxed and with the full k-points, the best other state lies 2.4 meV per Am higher. The list leaves out further states, from +47 up.", "It is a half-metal, with its gap in the minority spin. r²SCAN puts the filled 5f levels of americium too high and the empty ones too low, which can close a gap, and then makes its magnetic order and spin polarisation unreliable."]}}